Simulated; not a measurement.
{"formula": "C5H4NI", "space_group": "Fdd2", "property": "spin–orbit splittings at the band edges", "method": {"name": "r²SCAN with spin–orbit coupling", "program": "dft", "known_error": "In our tests on 11 semiconductors with no atom heavier than tellurium, r²SCAN's split-off energies were typically 5% under the measured ones (in Carrier and Wei, arXiv:cond-mat/0403409), while its gaps are usually too narrow, and its spin splittings have had only one test against measurement (Sakano et al., arXiv:1205.3005)."}, "notes": ["The bands, and so the gap, were made self-consistent with spin–orbit coupling, with no atom moved.", "Coordinates of k are in the reciprocal axes of the conventional cell.", "The remaining notes are on the crystal's structure and ground state.", "In a crystal of molecules, the gap in r²SCAN+rVV10 was typically 35 to 45% narrower than by G₀W₀ in our tests."], "values": {"r²SCAN_gap_without_the_coupling_eV": 3.8, "r²SCAN_gap_with_the_coupling_eV": 3.71, "valence_top_at": "near k = (0, 0.06, 0.56)", "conduction_bottom_at": "near k = (0.33, 0.06, 0.51)", "valence_spin_splitting_meV": 1, "conduction_spin_splitting_meV": 1}, "structure": {"cell": {"a": 10.244, "b": 13.989, "c": 7.812}, "sites": [["C", "8a", 0, 0, 0], ["C", "16b", 0.1054, 0.0265, 0.7319], ["C", "16b", 0.1103, 0.0283, 0.9096], ["H", "16b", 0.0515, 0.3017, 0.2235], ["H", "16b", 0.06, 0.2984, 0.9082], ["N", "8a", 0, 0, 0.6432], ["I", "8a", 0, 0, 0.2696]], "relaxed_in": "r²SCAN+rVV10", "starting_structure": "a measured one from the Crystallography Open Database"}, "ground_state": {"method": "r²SCAN+rVV10", "program": "dft", "energy_above_hull_meV_per_atom": 351, "magnetic_order": "none"}, "notes_on_the_results": {"notes": ["Without the coupling, neither edge is a threefold level that lies clear of the other bands, so no split-off energy is given.", "Spins at the valence edge: the band's two branches lie within 1 meV of each other. The edge is a valley away from the k-points at which time reversal makes them meet, so it has no linear coefficient. Of such points the band comes nearest to the edge at the zone-boundary point k = (1, 0, 0), 23 meV lower, near which its branches part by 2αk, with α of 0.28 eV Å along [1 0 0], 0.22 along [0 0 1], and next to nothing at right angles to both.", "Spins at the conduction edge: the band's two branches lie within 1 meV of each other. The edge is a valley away from the k-points at which time reversal makes them meet, so it has no linear coefficient.", "The remaining notes are on the crystal's structure and ground state.", "Its volume ends 5% smaller than in the measured structure from which it began. The calculation leaves out thermal and zero-point expansion."]}, "run_times": {"this_property": ["r²SCAN single point, 2 runs (22 atoms): 10 s (45 k-points) and 17 s (144 k-points) on 4 vCPUs (AMD EPYC).", "r²SCAN single point with band energies, 3 runs (22 atoms, 45 k-points): from 10 s (bands at 65 k-points) to 11 s (bands at 57 k-points) on 16 vCPUs (AMD EPYC), summing to 31 s.", "r²SCAN+SOC single point with band energies (22 atoms, 45 k-points, with a search for the band edges over many further k-points): 35 s on 16 vCPUs (AMD EPYC).", "Together these used 19 vCPU-minutes."]}}